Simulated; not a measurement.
{"formula": "AgZnPO4", "space_group": "P2_1/c", "property": "point defect", "of": {"defect": "interstitial Ag"}, "method": {"name": "r²SCAN supercell at one k-point, searched from several starting structures in PBEsol, relaxed in VASP, given its energies by single points in our DFT code, corrected for its size, and set against HSE06's band edges", "program": "VASP 6.6.1 for the supercells' structures, with our DFT code for their energies, our DFT code for the band edges and the permittivity, and pydefect 0.10.1 for the correction", "known_error": "This sort of defect wasn't checked systematically, but donors' levels deeper than 0.1 eV were 0.4 eV from measured ones on average, and anion vacancies' 0.6 eV; formation energies were 0.5 eV off for Schottky and Frenkel pairs, nearly all in halides, and a like calculation of neutral oxygen vacancies was 0.8 eV off. All those tests but the oxygen vacancies' had VASP's energies for the supercells, and not our DFT code's. The cells weren't relaxed again in our DFT code, which would usually change the energies only slightly. A capture's relaxation and emission peak are more sensitive to that."}, "notes": ["Charges from +3 to −1 were calculated, in a supercell of 112 atoms whose images lie 12.5 Å apart. There, at one mean-value k-point, away from Γ, VASP relaxed ten defect structures with PBEsol, and then, with r²SCAN, the best at each charge that the defect held. A relaxation stops, often at its first step in the second functional, once it is predicted to gain under 4 meV more in the first or 8 meV in the second, and that gain is counted. One that runs out of steps may have up to 50 meV left. The size correction (after Kumagai and Oba) uses a static permittivity of 5.9 to 7.4 by axis.", "Where Ag has a partly filled d or f shell, its levels are less sure, since r²SCAN misplaces such a shell.", "The remaining notes are on the crystal's structure and ground state.", "r²SCAN puts Cu's and Ag's filled d levels too high, so such a compound's gap is typically 0.8 to 1.5 eV too narrow, and can close."], "caution": "Some of these results are doubtful; see the notes after them.", "structure": {"cell": {"a": 5.119, "b": 10.447, "c": 8.871, "beta": 124.08}, "sites": [["Ag", "4e", 0.1705, 0.1058, 0.4843], ["Zn", "4e", 0.3429, 0.6579, 0.5262], ["P", "4e", 0.3853, 0.1059, 0.2066], ["O", "4e", 0.0709, 0.1221, 0.1905], ["O", "4e", 0.3509, 0.671, 0.1155], ["O", "4e", 0.351, 0.1645, 0.0377], ["O", "4e", 0.4771, 0.5371, 0.7237]], "relaxed_in": "r²SCAN", "starting_structure": "a measured one from the Crystallography Open Database"}, "values": {"host_band_gap_eV": 3.59, "stable_charges": [1, 0, -1], "transition_levels": [{"charges": "+1/0", "above_valence_band_eV": 2.81, "below_conduction_band_eV": 0.78}, {"charges": "0/-1", "above_valence_band_eV": 2.93, "below_conduction_band_eV": 0.67}], "formation_energy_with_fermi_level_at_valence_band_top_eV": {"+1": -1.18, "0": 1.63, "-1": 4.56}, "formation_energy_with_fermi_level_in_mid_gap_eV": 0.61, "growth_for_these_energies": {"favours_the_defect": "most", "chemical_potentials_from_elements_at_0_K_eV": {"Ag": 0.0}, "in_equilibrium_with": ["elemental Ag"]}, "opposite_growth": {"chemical_potentials_from_elements_at_0_K_eV": {"Ag": -0.04}, "in_equilibrium_with": ["O₂ gas at 1000 K and 1 bar", "solid Zn₂P₂O₇ from the Materials Project"], "adds_to_formation_energy_eV": 0.03}, "unpaired_electrons": {"+1": 0, "0": 1, "-1": 0}, "capture_of_a_carrier": {"charge_before": 0, "captures": "hole", "zero_phonon_line_eV": 2.82, "relaxation_energy_eV": 0.79, "mean_phonon_energy_meV": 44, "huang_rhys_factor": null, "classical_barrier_to_nonradiative_capture_eV": 1.29, "emission_peak_if_radiative_eV": 2.02, "emission_width_at_300_K_eV": 0.53}}, "ground_state": {"method": "r²SCAN", "program": "our DFT code", "energy_above_hull_meV_per_atom": 0, "magnetic_order": "none"}, "notes_on_the_results": {"notes": ["Aligned by the mean electrostatic potential, HSE06's valence-band top lies 0.90 eV below r²SCAN's, and its conduction-band bottom 0.47 eV above r²SCAN's, whose gap is 2.22 eV with the supercell's settings. Unless it is said below, a deep level stays put while those edges move, so its depth changes by that edge's shift.", "The formation energies and levels are from single points in our DFT code with r²SCAN, at the same k-point, on the structures that VASP relaxed: the perfect cell's and the defect's at charges of +1, 0 and −1. The elements' energies are our DFT code's too, as the chemical potentials are. The structures, the spins, the orbitals that decide which states count and the relaxation that follows a capture are VASP's. So are r²SCAN's own gap and band edges above, and the energy by which the perfect crystal traps a carrier, which therefore compares only roughly with the energies here.", "At a charge of +1, it has 6 O at 2.39 to 2.87 Å and 1 Ag at 2.88 Å. At a charge of 0, with one unpaired electron and 55% of the atoms' spin on four Ag, it has 5 O at 2.44 to 2.90 Å, 3 Ag at 2.79 to 2.94 Å and 1 Zn at 2.94 Å. At a charge of −1, it has 4 O at 2.41 to 2.93 Å, 3 Ag at 2.73 to 2.79 Å and 1 Zn at 2.78 Å, and one O atom has moved 0.9 Å away from it.", "At a charge of 0 the defect can capture a hole from the valence-band top, which frees 2.82 eV. The atoms then move, by 6.8 amu^½ Å in mass-weighted distance, and give 0.79 eV to phonons, so the emission peaks at 2.02 eV. Of that relaxation, 0.32 eV is the correction for the cell's size, mostly for the ions' polarisation beyond it. The motion and its forces are only those within the cell. By the forces that set off that motion, the phonons' mean energy is 44 meV, and so the Huang–Rhys factor is 18. That makes the band 0.44 eV wide at half its height in the cold, and 0.53 eV at 300 K. The two states' parabolas cross 1.3 eV up, which is the classical barrier to capture without light. Any error in HSE06's gap passes into these energies. Stiff modes rule the phonons' mean energy, and far softer ones the atoms' motion, so that Huang–Rhys factor can't be trusted. This isn't the light of a transition within Ag's own d or f shells, which wasn't calculated. The hole is taken from its band's edge, though by this method it first traps itself in this crystal, by 0.69 eV, which would lower the zero-phonon line by as much. In our tests in GaN, this method's emission peaks were 0.15 to 0.9 eV too low.", "O₂ is taken as no richer than at 1000 K and 1 bar, and all else is at 0 K. With the Fermi level less than 1.18 eV above the valence-band top its energy is below zero, so it would form until it had pushed the Fermi level back.", "The charge 0 is stable by only 0.06 eV, which is within this method's error, so it may not be stable at all. Each charge's spin was chosen at a k-point that splits degenerate levels, and in PBEsol unless another came close there, so a higher one may be the true one. Only its likeliest places were calculated, so a lower one may have been missed. Only the nearest neighbours are listed, so longer bonds may be left out. HSE06 often makes so wide a gap too narrow, by a few tenths of an eV or, in the widest, by over 2 eV, so levels may lie further from one edge or both than is given, and one just inside the true gap may be missed. The edges' error also passes into the formation energies of charged states, and of those with a shallow or localised carrier.", "The remaining notes are on the crystal's structure and ground state.", "An estimate puts this formula's other structure higher. It rests on a stored DFT result in our DFT code's r²SCAN+rVV10, shifted by a fit to the scale of our DFT code's r²SCAN. Only the shift depends on a structure that a learned potential relaxed."]}, "run_times": {"this_property": ["Our DFT code, r²SCAN single point (28 atoms, 36 k-points): 16 s on 4 vCPUs (Intel Xeon Platinum 8488C).", "Our DFT code, HSE06 single point with band energies (28 atoms, 45 k-points, bands at 3 k-points): 7.2 min on 16 vCPUs (Intel Xeon).", "Our DFT code, r²SCAN single point with band energies (28 atoms, 72 k-points, bands at 4 k-points): 6 s on 16 vCPUs (AMD EPYC).", "Our DFT code, r²SCAN DFPT Γ-point phonons, permittivity and Born charges with their ground state (28 atoms, 54 k-points, further k-points of its own for the field's response): 3.5 min on 16 vCPUs (AMD EPYC).", "pydefect, finite-size charge corrections, 12 runs: 2 to 4 s each on 4 vCPUs, summing to 26 s.", "Our DFT code, r²SCAN single point, 4 runs (1 k-point): from 46 s (113 atoms, charged cell) to 3.8 min (113 atoms, spin-polarised) on 4 vCPUs (Intel Xeon), summing to 6.8 min.", "Its runs, timed or not, include those on the perfect crystal, and any on an element, but not those behind its hull of competing phases."]}}